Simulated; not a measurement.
{"formula": "La5Ir2", "space_group": "C2/c", "property": "electric field gradients and quadrupole couplings", "method": {"name": "r²SCAN", "program": "dft", "known_error": "These runs use the DFT code's usual PAW data, as the ground state did."}, "notes": ["The gradients are for atoms at rest. Vzz is the tensor's principal value of largest size. A coupling is the size of eQVzz/h, for the isotope's tabulated quadrupole moment Q (Stone, IAEA, INDC(NDS)-0833, 2021). A site's number counts its element's sites in the structure's order.", "Spin–orbit coupling is left out, which can move the gradients at and beside Ir. In our tests it moved some heavy elements' by next to nothing, and Bi's in Bi₂Se₃ by over half.", "The gradients are those of the magnetic state, whose order, uneven filling of the orbitals or slight distortion can give a site a gradient or an asymmetry that the structure's symmetry forbids. Where it makes a site's atoms differ, the largest is given. An NQR line leaves out the hyperfine field of that order, which would split it."], "caution": "Some of these results are doubtful; see the notes after them.", "values": {"sites": {"La1": {"Vzz_1e21_V_per_m2": -6.22, "asymmetry": 0.43, "isotope": "139La", "quadrupole_coupling_size_MHz": 31.0, "highest_NQR_line_MHz": 6.52}, "La2": {"Vzz_1e21_V_per_m2": -6.9, "asymmetry": 0.07, "isotope": "139La", "quadrupole_coupling_size_MHz": 34.4, "highest_NQR_line_MHz": 7.36}, "La3": {"Vzz_1e21_V_per_m2": -10.3, "asymmetry": 0.15, "isotope": "139La", "quadrupole_coupling_size_MHz": 51.1, "highest_NQR_line_MHz": 10.9}, "Ir": {"Vzz_1e21_V_per_m2": 28.0, "asymmetry": 0.59, "Vzz_axis": "towards a neighbouring La", "isotope": "191Ir", "quadrupole_coupling_size_MHz": 552, "highest_NQR_line_MHz": 292}}}, "structure": {"cell": {"a": 17.014, "b": 6.845, "c": 7.393, "beta": 94.97}, "sites": [["La", "4e", 0, 0.0736, 0.25], ["La", "8f", 0.0912, 0.3935, 0.9095], ["La", "8f", 0.2157, 0.064, 0.3294], ["Ir", "8f", 0.1126, 0.2097, 0.5812]], "relaxed_in": "r²SCAN", "starting_structure": "a calculated one from the Materials Project"}, "ground_state": {"method": "r²SCAN", "program": "dft", "energy_above_hull_meV_per_atom": 0, "magnetic_order": "ferromagnetic", "kind_of_order_is_decided_in_this_method": false}, "notes_on_the_results": {"notes": ["By Löwdin's projections in the DFT code, Ir's d orbitals hold 8.05 electrons, and dxy + dx²−y² − (dxz + dyz)/2 − dz² is +0.05, with z along the axis of Vzz. These counts move charge from anions to cations, so they compare only between sites with like neighbours, and to about 0.03 electron. A positive imbalance makes Vzz more positive, but uneven p orbitals, which aren't counted, often outweigh it.", "The gradient at Ir is less sure than the known error says.", "At La1, La2 and La3, a coarser mesh of k-points may change the gradient by up to a quarter, or by 0.04 × 10²¹ V/m² where it is small.", "The remaining notes are on the crystal's structure and ground state.", "The magnetic order is undecided, since the lowest states are too close to rank with confidence. DFT often gives a metal weak moments that the real one lacks, so this one's may not be real."]}, "run_times": {"this_property": ["r²SCAN single point with electric field gradients (14 atoms, 480 k-points, spin-polarised): 6.5 min on 16 vCPUs (Intel Xeon).", "r²SCAN single point with electric field gradients on a coarser k-mesh as a check (14 atoms, 200 k-points, spin-polarised): 2.2 min on 16 vCPUs (Intel Xeon).", "r²SCAN single point (14 atoms, 200 k-points, spin-polarised): 94 s on 16 vCPUs (AMD EPYC).", "Together these used 2.7 vCPU-hours."]}}